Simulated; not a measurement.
{"formula": "Ba4AgIn3", "space_group": "P4/mmm", "property": "electric field gradients and quadrupole couplings", "method": {"name": "r²SCAN", "program": "dft", "known_error": "These runs use the DFT code's usual PAW data, as the ground state did."}, "notes": ["The gradients are for atoms at rest. Vzz is the tensor's principal value of largest size. A coupling is the size of eQVzz/h, for the isotope's tabulated quadrupole moment Q (Stone, IAEA, INDC(NDS)-0833, 2021). A site's number counts its element's sites in the structure's order.", "Spin–orbit coupling is left out, which can move the gradients at and beside In. In our tests it moved some heavy elements' by next to nothing, and Bi's in Bi₂Se₃ by over half.", "The gradients are those of the magnetic state, whose order, uneven filling of the orbitals or slight distortion can give a site a gradient or an asymmetry that the structure's symmetry forbids. Where it makes a site's atoms differ, the largest is given. An NQR line leaves out the hyperfine field of that order, which would split it."], "caution": "Some of these results are doubtful; see the notes after them.", "values": {"sites": {"Ba1": {"Vzz_1e21_V_per_m2": 0.54, "asymmetry": 0.0, "isotope": "137Ba", "quadrupole_coupling_size_MHz": 3.11, "highest_NQR_line_MHz": 1.55}, "Ba2": {"Vzz_1e21_V_per_m2": null}, "Ag": {"Vzz_1e21_V_per_m2": -2.84, "asymmetry": 0.0}, "In1": {"Vzz_1e21_V_per_m2": 0.65, "asymmetry": 0.0, "Vzz_axis": "along c", "isotope": "115In", "quadrupole_coupling_size_MHz": 12.1, "highest_NQR_line_MHz": 2.01}, "In2": {"Vzz_1e21_V_per_m2": -3.83, "asymmetry": 0.0, "Vzz_axis": "along c", "isotope": "115In", "quadrupole_coupling_size_MHz": 71.6, "highest_NQR_line_MHz": 11.9}}}, "structure": {"cell": {"a": 4.207, "c": 17.023}, "sites": [["Ba", "2g", 0, 0, 0.1205], ["Ba", "2g", 0, 0, 0.3738], ["Ag", "1c", 0.5, 0.5, 0], ["In", "1d", 0.5, 0.5, 0.5], ["In", "2h", 0.5, 0.5, 0.2477]], "relaxed_in": "r²SCAN", "starting_structure": "a calculated one from the Alexandria database"}, "ground_state": {"method": "r²SCAN", "program": "dft", "energy_above_hull_meV_per_atom": 56, "magnetic_order": "antiferromagnetic", "kind_of_order_is_decided_in_this_method": false}, "notes_on_the_results": {"notes": ["In 10²¹ V/m², Vzz comes out as +0.07 (asymmetry 0.00) at Ba2. That isn't given as a value, since it changes much with the k-points.", "At In1, a coarser mesh of k-points changes the gradient by 21%.", "At In2, a coarser mesh of k-points changes the gradient by 8%.", "At Ba1 and Ag, a coarser mesh of k-points may change the gradient by up to a quarter, or by 0.04 × 10²¹ V/m² where it is small.", "The remaining notes are on the crystal's structure and ground state.", "The magnetic order is undecided, since the lowest states are too close to rank with confidence. Only some starts reach its moments, and DFT often gives such a metal moments that the real one lacks, so this one's may not be real."]}, "run_times": {"this_property": ["r²SCAN single point with electric field gradients (16 atoms, 324 k-points, spin-polarised): 2.4 min on 16 vCPUs (Intel Xeon).", "r²SCAN single point with electric field gradients on a coarser k-mesh as a check (16 atoms, 144 k-points, spin-polarised): 2.1 min on 4 vCPUs (Intel Xeon).", "Together these used 46 vCPU-minutes."]}}